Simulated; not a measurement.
{"formula": "KPbNiF6", "space_group": "P312", "property": "band gap", "method": {"name": "HSE06, without phonons or spin–orbit coupling, but for the values that name the coupling", "program": "dft", "known_error": "In our tests on 44 magnetic insulators of 3d metals, HSE06 missed the measured gap, mostly an edge of absorption, by 0.7 eV on average, and was usually too wide."}, "notes": ["Whether the gap is direct is judged in the zone of the magnetic cell, which is twice as large as the crystal's primitive cell and folds its bands.", "HSE06 can hold up moments and open a false gap in a compound that is really a metal, as many with one d electron or a mixed valence are.", "That is with the moments along c, and is only an estimate, since a magnet's band edges may be other states in the two methods.", "The remaining notes are on the crystal's structure and ground state.", "r²SCAN+U can choose the wrong magnetic order, or give one to a crystal that really has none."], "structure": {"cell": {"a": 5.692, "c": 5.578}, "sites": [["K", "1a", 0, 0, 0], ["Pb", "1d", "1/3", "2/3", 0.5], ["Ni", "1f", "2/3", "1/3", 0.5], ["F", "6l", 0.3845, 0.0332, 0.2972]], "relaxed_in": "r²SCAN+U (U = 2.4 eV on Ni)", "starting_structure": "a calculated one from the Alexandria database"}, "values": {"band_gap_eV": 1.17, "gap_type": "indirect", "least_direct_gap_eV": 1.57, "band_gap_with_spin_orbit_eV": 1.17, "sizes_of_the_largest_moments_within_atomic_spheres_μB": {"Ni": 1.79, "Pb": 0.19, "F": 0.13}}, "ground_state": {"method": "r²SCAN+U", "program": "dft", "energy_above_hull_meV_per_atom": 118, "band_gap_eV": 0.32, "band_gap_with_spin_orbit_eV": 0.32, "magnetic_order": "antiferromagnetic"}, "notes_on_the_results": {"notes": ["Spin–orbit coupling doesn't change the gap in r²SCAN+U on this structure, and so is taken not to change HSE06's.", "The coupling changes the ground state's gap by at most a third, and on average narrows its direct gaps by under a third of the least one, so the bands are taken not to be inverted by it."]}, "run_times": {"this_property": ["HSE06 single point with band energies (18 atoms, 32 k-points, bands at 1 k-point, spin-polarised): 78 s on 16 vCPUs (Intel Xeon)."]}}